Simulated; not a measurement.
{"material": "amorphous B₀.₈Nb₀.₂O₁.₇ on Si", "family": "amorphous insulators on silicon, germanium and other cubic channels", "design": {"channel": "Si", "host": "B", "guest": "Nb", "share": 0.2, "nitrogen": 0}, "what": "one periodic stack of amorphous B₀.₈Nb₀.₂O₁.₇ and Si(001), with two interfaces", "formula": "Nb10B40O101Si88", "method": "A stack is periodic, with two abrupt interfaces on Si(001), and has no native oxide, interlayer, hydrogen or fixed charge. The insulator has just enough extra anions to take the electrons of the faces' cut bonds. The insulator was melted and quenched between the faces by the learned potential PET-MAD, with every mass set to 25 u, under restraints that keep the channel whole, its back bonds free of anions, the anions apart and the film unpolarised. Then r²SCAN relaxed it for up to about eight steps at one k-point, with the channel's inner planes held, and lined up the two sides by the potentials at their atoms. The insulator's edges are medians over 6 cells of the glass alone, which PET-MAD quenched and r²SCAN relaxed. They are from PBE0 with 1/ε∞ of exact exchange, in one snapshot of PET-MAD's zero-point and 300 K vibrations. The channel's edges are HSE06's at r²SCAN's lattice, with the valence edge raised as spin–orbit coupling raises r²SCAN's. The code is our DFT code, but for the channel's lattice and spin–orbit shift and the glass's ε∞, which are VASP's.", "check_against_measurements": {"summary": "This method failed its check, against internal photoemission from one group on 12 channels and photoemission from seven groups on silicon. Between channels, a change in the insulator's conduction edge over the channel's valence edge was 0.68 eV off (root mean square), where 0.5 was allowed and predicting no change gives 0.70. A change of insulator was 0.69 eV off for electrons, against 0.64, and 0.87 for holes, against 0.92. Without silica, both were about twice as far off as predicting no change. Against internal photoemission, the conduction edges of insulators other than silica lay 0.5 eV too low on silicon, on average, and 0.5 eV too high on germanium. Barriers for holes were 0.7 eV too high on average, and Al₂O₃'s and HfO₂'s on silicon 0.9 to 2.3 eV too high. Nine of the alloy channels weren't compared, SiGe among them. The channel's gap, which the barrier for electrons subtracts, is unchecked, as are the density, the permittivity and the bonds.", "properties": {}}, "caveats": ["The potential feels no long-range field, and it sets where the ions near the interface end up, and so the interface's dipole. Melting eight pairs again in r²SCAN moved their mean barriers by up to 0.7 eV, and the standard errors leave that out.", "A stack has a gap if r²SCAN gives it over 0.3 eV at its one k-point. The others are averaged in, and the mean is unsound if they are the majority.", "By our own rule, a cell is partly crystallised if its cations' strongest Bragg peak is over half a perfect crystal's. Glassy ones have 0.15 to 0.4 of it, and some lie between.", "The hybrid's gaps of these glasses can miss those of real films by about 2 eV either way. Silica's is 9.9 eV against a measured 8.9 (Afanas'ev and Stesmans, 2000)."], "this_stack": {"electron_barrier_ev": 0.77, "hole_barrier_ev": 5.521, "r2scan_gap_at_one_k_point_ev": 0.323}, "mean_of_all_stacks": {"electron_barrier_ev": null, "hole_barrier_ev": null, "percent_with_a_gap": 30.0}, "partly_crystallised": false, "strongest_bragg_peak_of_the_cations": 0.174, "mean_atom_of_the_channel_faces": {"bonds_to_insulator_anions": 2.062, "bonds_to_insulator_cations": 0.0, "bonds_along_the_face": 0.0, "share_with_under_four_bonds": 0.0}, "largest_force_left_ev_angstrom": 0.193, "quench_ps": 14.1, "structure_from_learned_potential": {"lattice_angstrom": [[10.88, 0.0, 0.0], [0.0, 10.88, 0.0], [0.0, 0.0, 33.994]], "sites_fractional": [["Si", 0.0164, 0.0161, 0.3981], ["Si", 0.2293, 0.2157, 0.401], ["Si", 0.998, 0.4937, 0.3885], ["Si", 0.1962, 0.7028, 0.3974], ["Si", 0.491, 0.969, 0.3975], ["Si", 0.7932, 0.2939, 0.4019], ["Si", 0.5218, 0.5331, 0.4024], ["Si", 0.7357, 0.7311, 0.3957], ["Si", 0.1329, 0.3613, 0.3582], ["Si", 0.3779, 0.1171, 0.3614], ["Si", 0.1185, 0.868, 0.3594], ["Si", 0.3683, 0.6221, 0.3615], ["Si", 0.6266, 0.3796, 0.3645], ["Si", 0.8754, 0.1326, 0.3614], ["Si", 0.6246, 0.8671, 0.3562], ["Si", 0.8695, 0.6228, 0.3544], ["Si", 0.9996, 0.2471, 0.3188], ["Si", 0.2496, 0.9958, 0.3207], ["Si", 0.9964, 0.7505, 0.318], ["Si", 0.2523, 0.4955, 0.3199], ["Si", 0.5013, 0.2506, 0.3228], ["Si", 0.7506, 0.0031, 0.321], ["Si", 0.493, 0.7448, 0.3192], ["Si", 0.7425, 0.4948, 0.3187], ["Si", 0.125, 0.125, 0.28], ["Si", 0.375, 0.375, 0.28], ["Si", 0.125, 0.625, 0.28], ["Si", 0.375, 0.875, 0.28], ["Si", 0.625, 0.125, 0.28], ["Si", 0.875, 0.375, 0.28], ["Si", 0.625, 0.625, 0.28], ["Si", 0.875, 0.875, 0.28], ["Si", 0.0, 0.0, 0.24], ["Si", 0.25, 0.25, 0.24], ["Si", 0.0, 0.5, 0.24], ["Si", 0.25, 0.75, 0.24], ["Si", 0.5, 0.0, 0.24], ["Si", 0.75, 0.25, 0.24], ["Si", 0.5, 0.5, 0.24], ["Si", 0.75, 0.75, 0.24], ["Si", 0.125, 0.375, 0.2], ["Si", 0.375, 0.125, 0.2], ["Si", 0.125, 0.875, 0.2], ["Si", 0.375, 0.625, 0.2], ["Si", 0.625, 0.375, 0.2], ["Si", 0.875, 0.125, 0.2], ["Si", 0.625, 0.875, 0.2], ["Si", 0.875, 0.625, 0.2], ["Si", 0.0, 0.25, 0.16], ["Si", 0.25, 0.0, 0.16], ["Si", 0.0, 0.75, 0.16], ["Si", 0.25, 0.5, 0.16], ["Si", 0.5, 0.25, 0.16], ["Si", 0.75, 0.0, 0.16], ["Si", 0.5, 0.75, 0.16], ["Si", 0.75, 0.5, 0.16], ["Si", 0.125, 0.125, 0.12], ["Si", 0.375, 0.375, 0.12], ["Si", 0.125, 0.625, 0.12], ["Si", 0.375, 0.875, 0.12], ["Si", 0.625, 0.125, 0.12], ["Si", 0.875, 0.375, 0.12], ["Si", 0.625, 0.625, 0.12], ["Si", 0.875, 0.875, 0.12], ["Si", 0.9979, 0.0001, 0.0793], ["Si", 0.2551, 0.2466, 0.081], ["Si", 0.0047, 0.4952, 0.0797], ["Si", 0.2531, 0.748, 0.0791], ["Si", 0.5044, 0.9958, 0.0794], ["Si", 0.7523, 0.2467, 0.078], ["Si", 0.499, 0.5008, 0.0812], ["Si", 0.7532, 0.7492, 0.0789], ["Si", 0.1338, 0.3714, 0.0407], ["Si", 0.3839, 0.1271, 0.0406], ["Si", 0.1317, 0.8791, 0.0408], ["Si", 0.3796, 0.6221, 0.039], ["Si", 0.6258, 0.3801, 0.0413], ["Si", 0.8717, 0.1179, 0.0352], ["Si", 0.6323, 0.8786, 0.0386], ["Si", 0.8902, 0.6239, 0.0393], ["Si", 0.0345, 0.2227, 0.0025], ["Si", 0.2406, 0.0235, 0.0021], ["Si", 0.9963, 0.7713, 0.9994], ["Si", 0.2765, 0.4726, 0.9997], ["Si", 0.4858, 0.2739, 0.0011], ["Si", 0.8131, 0.9729, 0.9823], ["Si", 0.5278, 0.7291, 0.001], ["Si", 0.732, 0.5285, 0.0044], ["O", 0.4285, 0.3001, 0.4955], ["O", 0.7259, 0.6084, 0.8775], ["O", 0.5541, 0.2174, 0.9627], ["O", 0.8945, 0.4171, 0.8869], ["O", 0.0904, 0.3804, 0.7], ["B", 0.38, 0.7308, 0.9319], ["B", 0.1197, 0.3386, 0.7365], ["O", 0.4938, 0.9807, 0.8562], ["O", 0.9283, 0.7886, 0.7944], ["B", 0.0322, 0.3239, 0.6695], ["O", 0.123, 0.1139, 0.4122], ["O", 0.7081, 0.0314, 0.8583], ["O", 0.1293, 0.4209, 0.7674], ["Nb", 0.8065, 0.4982, 0.8419], ["O", 0.6332, 0.7967, 0.901], ["O", 0.6068, 0.368, 0.6368], ["B", 0.7277, 0.8446, 0.9232], ["O", 0.9924, 0.503, 0.5792], ["B", 0.4457, 0.5353, 0.7648], ["O", 0.4001, 0.1872, 0.6178], ["O", 0.3667, 0.8436, 0.4857], ["O", 0.1957, 0.5054, 0.8903], ["O", 0.3657, 0.2736, 0.822], ["O", 0.4053, 0.7785, 0.5503], ["O", 0.863, 0.8435, 0.0001], ["O", 0.7844, 0.4603, 0.9637], ["O", 0.158, 0.9669, 0.9105], ["B", 0.2947, 0.8251, 0.7889], ["B", 0.0364, 0.4044, 0.5992], ["B", 0.5906, 0.0447, 0.871], ["Nb", 0.994, 0.9021, 0.9129], ["O", 0.6206, 0.1328, 0.4893], ["B", 0.6757, 0.301, 0.798], ["O", 0.9509, 0.5551, 0.8207], ["O", 0.5207, 0.4521, 0.7475], ["B", 0.9127, 0.0372, 0.7828], ["B", 0.9623, 0.1266, 0.6417], ["O", 0.5729, 0.2415, 0.8103], ["O", 0.7396, 0.302, 0.5095], ["O", 0.6546, 0.8149, 0.5272], ["O", 0.2015, 0.5375, 0.8213], ["O", 0.342, 0.8632, 0.7532], ["O", 0.9513, 0.6395, 0.7023], ["O", 0.2353, 0.6871, 0.5187], ["O", 0.6313, 0.6338, 0.4109], ["B", 0.6468, 0.4369, 0.7431], ["O", 0.0022, 0.1405, 0.6039], ["O", 0.5143, 0.9466, 0.7876], ["O", 0.141, 0.1279, 0.9881], ["Nb", 0.8211, 0.7814, 0.5401], ["O", 0.0922, 0.5967, 0.4082], ["O", 0.7411, 0.3957, 0.5709], ["O", 0.3841, 0.8817, 0.4158], ["Nb", 0.6749, 0.5156, 0.6073], ["O", 0.1117, 0.3174, 0.5817], ["O", 0.8601, 0.0998, 0.8134], ["O", 0.422, 0.1818, 0.762], ["Nb", 0.7515, 0.9327, 0.632], ["O", 0.2748, 0.5115, 0.4786], ["B", 0.1155, 0.144, 0.7758], ["O", 0.8427, 0.8048, 0.9158], ["O", 0.8066, 0.7931, 0.4327], ["O", 0.2082, 0.5168, 0.9589], ["B", 0.2425, 0.2521, 0.8256], ["B", 0.3293, 0.8305, 0.4489], ["O", 0.9516, 0.9576, 0.437], ["O", 0.1783, 0.3346, 0.8481], ["B", 0.6136, 0.1838, 0.9297], ["O", 0.0529, 0.7707, 0.8674], ["B", 0.5447, 0.0834, 0.4615], ["B", 0.4443, 0.9354, 0.7545], ["O", 0.745, 0.2376, 0.4432], ["O", 0.9208, 0.9973, 0.8709], ["Nb", 0.5456, 0.2148, 0.6457], ["B", 0.4589, 0.2545, 0.5318], ["B", 0.8428, 0.8335, 0.7673], ["O", 0.0037, 0.3947, 0.6376], ["O", 0.9886, 0.2852, 0.96], ["O", 0.9264, 0.0121, 0.9515], ["O", 0.1345, 0.217, 0.7434], ["O", 0.714, 0.5111, 0.72], ["B", 0.5893, 0.6405, 0.8085], ["B", 0.4572, 0.9233, 0.8233], ["Nb", 0.0539, 0.7052, 0.8201], ["B", 0.4548, 0.2307, 0.7971], ["O", 0.768, 0.7565, 0.7475], ["O", 0.4229, 0.1159, 0.4586], ["B", 0.3752, 0.2311, 0.4665], ["Nb", 0.7963, 0.6569, 0.7007], ["O", 0.5241, 0.5972, 0.6019], ["B", 0.2031, 0.5753, 0.5052], ["B", 0.2202, 0.4909, 0.7822], ["O", 0.6346, 0.6294, 0.9875], ["B", 0.1954, 0.4572, 0.8539], ["O", 0.286, 0.2727, 0.4419], ["O", 0.4422, 0.6408, 0.4957], ["O", 0.5888, 0.7261, 0.8381], ["O", 0.9409, 0.6572, 0.5346], ["O", 0.5565, 0.1209, 0.9012], ["B", 0.6799, 0.3289, 0.5439], ["Nb", 0.8543, 0.3421, 0.9328], ["B", 0.8288, 0.0441, 0.8486], ["O", 0.3489, 0.8582, 0.8234], ["Nb", 0.5562, 0.7496, 0.5705], ["O", 0.5603, 0.2925, 0.5523], ["B", 0.2582, 0.9172, 0.9286], ["O", 0.7019, 0.9366, 0.9503], ["O", 0.2314, 0.7544, 0.4405], ["O", 0.6981, 0.3335, 0.7597], ["O", 0.3074, 0.8131, 0.9127], ["B", 0.0132, 0.5577, 0.5438], ["O", 0.6856, 0.5612, 0.8043], ["O", 0.3661, 0.609, 0.9206], ["O", 0.0304, 0.053, 0.7711], ["O", 0.4589, 0.7666, 0.9603], ["O", 0.8834, 0.0324, 0.649], ["O", 0.1835, 0.154, 0.8092], ["O", 0.8396, 0.8789, 0.5854], ["O", 0.6522, 0.0891, 0.6348], ["O", 0.2119, 0.1256, 0.5903], ["B", 0.3938, 0.5491, 0.4737], ["B", 0.2576, 0.545, 0.9229], ["B", 0.3296, 0.1636, 0.5851], ["O", 0.7577, 0.3386, 0.8264], ["O", 0.8745, 0.8674, 0.4943], ["O", 0.1872, 0.7605, 0.789], ["O", 0.3808, 0.3714, 0.9855], ["O", 0.5951, 0.869, 0.6067], ["O", 0.4864, 0.6356, 0.7854], ["B", 0.1089, 0.1959, 0.592], ["O", 0.7356, 0.2218, 0.9243], ["O", 0.0981, 0.5168, 0.5176], ["B", 0.4714, 0.132, 0.7288], ["O", 0.4729, 0.0087, 0.7225], ["O", 0.303, 0.9656, 0.9628], ["B", 0.8768, 0.8727, 0.4544], ["O", 0.997, 0.2031, 0.6716], ["O", 0.322, 0.5146, 0.761], ["B", 0.3563, 0.7364, 0.5122], ["O", 0.0507, 0.7805, 0.9549], ["O", 0.3751, 0.1759, 0.5482], ["O", 0.8397, 0.9565, 0.7618], ["O", 0.7652, 0.5792, 0.6463], ["B", 0.6514, 0.7101, 0.8729], ["O", 0.7206, 0.6468, 0.5683], ["O", 0.5083, 0.2091, 0.6991], ["O", 0.4611, 0.493, 0.4436], ["O", 0.7557, 0.816, 0.6691], ["O", 0.8998, 0.3993, 0.4115], ["B", 0.7035, 0.2239, 0.4807], ["O", 0.5888, 0.0115, 0.4323]]}, "structure_after_r2scan": {"lattice_angstrom": [[10.88, 0.0, 0.0], [0.0, 10.88, 0.0], [0.0, 0.0, 33.994]], "sites_fractional": [["Si", 0.0205, 0.0228, 0.3972], ["Si", 0.2303, 0.2205, 0.4004], ["Si", 0.0006, 0.4982, 0.39], ["Si", 0.1978, 0.7059, 0.399], ["Si", 0.4946, 0.9747, 0.3982], ["Si", 0.7968, 0.3008, 0.4024], ["Si", 0.5271, 0.539, 0.4022], ["Si", 0.7389, 0.7354, 0.3953], ["Si", 0.1334, 0.3662, 0.3586], ["Si", 0.3799, 0.1203, 0.3619], ["Si", 0.1204, 0.87, 0.3602], ["Si", 0.3693, 0.6252, 0.3626], ["Si", 0.6295, 0.3836, 0.3649], ["Si", 0.8771, 0.138, 0.3619], ["Si", 0.6271, 0.8719, 0.3568], ["Si", 0.8728, 0.6257, 0.355], ["Si", 0.0018, 0.2504, 0.3188], ["Si", 0.2515, 0.9972, 0.3209], ["Si", 0.9988, 0.7529, 0.3181], ["Si", 0.2544, 0.4981, 0.3201], ["Si", 0.5036, 0.2526, 0.3227], ["Si", 0.7532, 0.006, 0.3208], ["Si", 0.4948, 0.7473, 0.3197], ["Si", 0.7456, 0.4979, 0.3188], ["Si", 0.125, 0.125, 0.28], ["Si", 0.375, 0.375, 0.28], ["Si", 0.125, 0.625, 0.28], ["Si", 0.375, 0.875, 0.28], ["Si", 0.625, 0.125, 0.28], ["Si", 0.875, 0.375, 0.28], ["Si", 0.625, 0.625, 0.28], ["Si", 0.875, 0.875, 0.28], ["Si", 0.0, 0.0, 0.24], ["Si", 0.25, 0.25, 0.24], ["Si", 0.0, 0.5, 0.24], ["Si", 0.25, 0.75, 0.24], ["Si", 0.5, 0.0, 0.24], ["Si", 0.75, 0.25, 0.24], ["Si", 0.5, 0.5, 0.24], ["Si", 0.75, 0.75, 0.24], ["Si", 0.125, 0.375, 0.2], ["Si", 0.375, 0.125, 0.2], ["Si", 0.125, 0.875, 0.2], ["Si", 0.375, 0.625, 0.2], ["Si", 0.625, 0.375, 0.2], ["Si", 0.875, 0.125, 0.2], ["Si", 0.625, 0.875, 0.2], ["Si", 0.875, 0.625, 0.2], ["Si", 0.0, 0.25, 0.16], ["Si", 0.25, 0.0, 0.16], ["Si", 0.0, 0.75, 0.16], ["Si", 0.25, 0.5, 0.16], ["Si", 0.5, 0.25, 0.16], ["Si", 0.75, 0.0, 0.16], ["Si", 0.5, 0.75, 0.16], ["Si", 0.75, 0.5, 0.16], ["Si", 0.125, 0.125, 0.12], ["Si", 0.375, 0.375, 0.12], ["Si", 0.125, 0.625, 0.12], ["Si", 0.375, 0.875, 0.12], ["Si", 0.625, 0.125, 0.12], ["Si", 0.875, 0.375, 0.12], ["Si", 0.625, 0.625, 0.12], ["Si", 0.875, 0.875, 0.12], ["Si", 0.9964, 0.0019, 0.0794], ["Si", 0.2512, 0.25, 0.0812], ["Si", 0.0013, 0.4976, 0.0802], ["Si", 0.2497, 0.7505, 0.0796], ["Si", 0.5022, 0.9978, 0.0801], ["Si", 0.7502, 0.2489, 0.079], ["Si", 0.4962, 0.5019, 0.0817], ["Si", 0.751, 0.7511, 0.0793], ["Si", 0.1282, 0.3753, 0.0411], ["Si", 0.3788, 0.1277, 0.0419], ["Si", 0.1278, 0.8797, 0.0402], ["Si", 0.3738, 0.623, 0.04], ["Si", 0.6213, 0.379, 0.0423], ["Si", 0.8683, 0.1232, 0.0365], ["Si", 0.6309, 0.8842, 0.039], ["Si", 0.8845, 0.6234, 0.0395], ["Si", 0.026, 0.228, 0.0038], ["Si", 0.2333, 0.0297, 0.0032], ["Si", 0.9875, 0.7735, 0.0], ["Si", 0.2726, 0.4735, 0.001], ["Si", 0.4791, 0.2735, 0.0031], ["Si", 0.7852, 0.9716, 0.9906], ["Si", 0.5218, 0.7333, 0.0048], ["Si", 0.7222, 0.5305, 0.0059], ["O", 0.4312, 0.3149, 0.4939], ["O", 0.6958, 0.61, 0.8829], ["O", 0.5374, 0.21, 0.9639], ["O", 0.8667, 0.4184, 0.887], ["O", 0.0423, 0.4166, 0.7006], ["B", 0.3761, 0.745, 0.9372], ["B", 0.06, 0.3838, 0.7386], ["O", 0.4701, 0.9846, 0.856], ["O", 0.8873, 0.8174, 0.7962], ["B", 0.0014, 0.3552, 0.6682], ["O", 0.1263, 0.1185, 0.4136], ["O", 0.687, 0.0203, 0.8624], ["O", 0.0769, 0.4745, 0.7665], ["Nb", 0.7767, 0.5084, 0.8453], ["O", 0.6101, 0.8016, 0.9063], ["O", 0.6133, 0.3803, 0.64], ["B", 0.7093, 0.8535, 0.926], ["O", 0.9904, 0.5265, 0.5757], ["B", 0.4108, 0.5262, 0.7715], ["O", 0.4137, 0.202, 0.6171], ["O", 0.3743, 0.8428, 0.4878], ["O", 0.199, 0.5504, 0.8904], ["O", 0.3994, 0.2839, 0.8163], ["O", 0.4116, 0.7807, 0.5529], ["O", 0.8552, 0.8436, 0.0021], ["O", 0.7696, 0.4577, 0.9648], ["O", 0.142, 0.9696, 0.9128], ["B", 0.263, 0.8399, 0.7876], ["B", 0.0319, 0.4286, 0.5965], ["B", 0.5688, 0.0446, 0.8719], ["Nb", 0.9733, 0.9156, 0.9173], ["O", 0.6199, 0.146, 0.4906], ["B", 0.6739, 0.318, 0.7912], ["O", 0.9118, 0.5783, 0.8231], ["O", 0.4957, 0.457, 0.7528], ["B", 0.9065, 0.0615, 0.787], ["B", 0.9563, 0.1494, 0.6412], ["O", 0.5897, 0.2257, 0.7898], ["O", 0.7391, 0.3153, 0.5106], ["O", 0.6545, 0.8133, 0.5269], ["O", 0.1652, 0.5671, 0.8219], ["O", 0.3215, 0.8659, 0.7523], ["O", 0.9236, 0.6487, 0.72], ["O", 0.2417, 0.6889, 0.5207], ["O", 0.6348, 0.6406, 0.4123], ["B", 0.6207, 0.4748, 0.7452], ["O", 0.0061, 0.1658, 0.6049], ["O", 0.4948, 0.9396, 0.7882], ["O", 0.1313, 0.132, 0.9897], ["Nb", 0.8228, 0.793, 0.537], ["O", 0.0927, 0.6015, 0.4111], ["O", 0.7423, 0.4082, 0.5726], ["O", 0.3916, 0.8866, 0.4185], ["Nb", 0.6877, 0.5312, 0.6099], ["O", 0.1123, 0.3428, 0.5815], ["O", 0.8239, 0.097, 0.8149], ["O", 0.4082, 0.1703, 0.7564], ["Nb", 0.7651, 0.9452, 0.6276], ["O", 0.2807, 0.5193, 0.4778], ["B", 0.0925, 0.1957, 0.782], ["O", 0.8227, 0.8154, 0.9159], ["O", 0.8084, 0.7988, 0.433], ["O", 0.205, 0.5142, 0.959], ["B", 0.2756, 0.2942, 0.822], ["B", 0.3357, 0.8329, 0.4505], ["O", 0.954, 0.9662, 0.4365], ["O", 0.2388, 0.3804, 0.849], ["B", 0.5964, 0.1823, 0.9305], ["O", 0.0284, 0.7856, 0.8654], ["B", 0.5457, 0.0959, 0.462], ["B", 0.4297, 0.929, 0.7539], ["O", 0.7466, 0.2476, 0.4444], ["O", 0.9032, 0.012, 0.8736], ["Nb", 0.5599, 0.2238, 0.6447], ["B", 0.4581, 0.2767, 0.5309], ["B", 0.829, 0.8721, 0.7641], ["O", 0.9922, 0.4211, 0.6344], ["O", 0.9763, 0.2881, 0.9607], ["O", 0.9061, 0.0135, 0.9559], ["O", 0.0562, 0.2649, 0.7504], ["O", 0.6563, 0.5706, 0.723], ["B", 0.5435, 0.6367, 0.8175], ["B", 0.4301, 0.929, 0.8232], ["Nb", 0.0171, 0.7272, 0.8183], ["B", 0.465, 0.2281, 0.7869], ["O", 0.746, 0.8107, 0.7421], ["O", 0.4233, 0.1269, 0.4598], ["B", 0.3759, 0.243, 0.4655], ["Nb", 0.7798, 0.6822, 0.7036], ["O", 0.536, 0.6131, 0.607], ["B", 0.2074, 0.582, 0.5038], ["B", 0.1799, 0.5129, 0.7842], ["O", 0.6261, 0.6328, 0.989], ["B", 0.2037, 0.4981, 0.855], ["O", 0.2851, 0.2819, 0.4414], ["O", 0.4491, 0.6392, 0.4997], ["O", 0.5364, 0.7151, 0.8487], ["O", 0.9332, 0.6639, 0.5266], ["O", 0.5367, 0.1276, 0.9004], ["B", 0.6791, 0.3463, 0.5443], ["Nb", 0.8383, 0.3396, 0.9341], ["B", 0.806, 0.0435, 0.8514], ["O", 0.315, 0.8761, 0.8224], ["Nb", 0.5623, 0.7598, 0.5733], ["O", 0.5573, 0.3174, 0.5522], ["B", 0.2458, 0.9251, 0.93], ["O", 0.6852, 0.9431, 0.9535], ["O", 0.237, 0.7585, 0.4421], ["O", 0.7004, 0.385, 0.7575], ["O", 0.2984, 0.8189, 0.9163], ["B", 0.0102, 0.5708, 0.5385], ["O", 0.6479, 0.5731, 0.8095], ["O", 0.3695, 0.6202, 0.9288], ["O", 0.0279, 0.0922, 0.7896], ["O", 0.4499, 0.7867, 0.9661], ["O", 0.8943, 0.0431, 0.6481], ["O", 0.194, 0.2208, 0.8037], ["O", 0.8497, 0.8974, 0.5811], ["O", 0.6716, 0.1087, 0.6292], ["O", 0.2167, 0.1553, 0.5944], ["B", 0.402, 0.5535, 0.4746], ["B", 0.2583, 0.5612, 0.926], ["B", 0.3346, 0.1874, 0.586], ["O", 0.7313, 0.3494, 0.8253], ["O", 0.8678, 0.8852, 0.4932], ["O", 0.1514, 0.7835, 0.7864], ["O", 0.3766, 0.3725, 0.9871], ["O", 0.6008, 0.8867, 0.6071], ["O", 0.4372, 0.6228, 0.7958], ["B", 0.1121, 0.2224, 0.5932], ["O", 0.7188, 0.2197, 0.9262], ["O", 0.0981, 0.5274, 0.5143], ["B", 0.4693, 0.1175, 0.7252], ["O", 0.4704, 0.9936, 0.7212], ["O", 0.2944, 0.9802, 0.9627], ["B", 0.8763, 0.8838, 0.4524], ["O", 0.9662, 0.2344, 0.6707], ["O", 0.2898, 0.4923, 0.7666], ["B", 0.3634, 0.7372, 0.5138], ["O", 0.0337, 0.7831, 0.9544], ["O", 0.3703, 0.2037, 0.5484], ["O", 0.8637, 0.9901, 0.7563], ["O", 0.7752, 0.5775, 0.6525], ["B", 0.6168, 0.7094, 0.88], ["O", 0.7349, 0.6647, 0.5746], ["O", 0.5217, 0.1925, 0.6975], ["O", 0.4713, 0.5013, 0.4449], ["O", 0.7751, 0.8238, 0.6629], ["O", 0.9024, 0.4056, 0.4139], ["B", 0.7035, 0.2365, 0.4813], ["O", 0.5907, 0.0235, 0.4333]]}, "definitions": "The barrier for holes is the channel's valence edge less the insulator's, and that for electrons is the insulator's conduction edge less the channel's. By our own rule, the glass's valence edge passes over one filled level for every 20 anions, which in oxides usually puts it 0.2 to 0.7 eV under the highest, and with nitrogen can put it further. Its conduction edge passes over up to as many empty levels that are spread over fewer than ten atoms.", "notes_on_the_results": {"why_null": "Most of this design's stacks have no gap, so charge can cross their interfaces and pin the line-up. The mean barriers are left null, as are those of each stack with no gap."}, "run_times": ["r²SCAN and HSE06 on the channel's crystal in our DFT code (8 atoms): 26 s on 16 vCPUs (Intel Xeon).", "melt, quench and vibrations of the glass with PET-MAD, 6 runs (119 atoms): 2,079 to 3,097 s each on 4 vCPUs (AMD EPYC, Intel Xeon).", "r²SCAN relaxation of the glass in our DFT code, 6 runs (119 atoms): 499 to 1,182 s each on 16 vCPUs (AMD EPYC, Intel Xeon).", "levels of the glass in our DFT code, once with HSE06 and twice with dielectric-dependent PBE0, 6 runs (119 atoms): 272 to 757 s each on 16 vCPUs (AMD EPYC, Intel Xeon).", "melt and quench of the insulator on the channel with PET-MAD, 10 runs (239 atoms): 668 to 5,794 s each on 16 vCPUs (AMD EPYC, Intel Xeon).", "r²SCAN relaxation of the stack in our DFT code, 10 runs (239 atoms): 198 to 500 s each on 16 vCPUs (AMD EPYC, Intel Xeon)."]}